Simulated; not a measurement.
{"formula": "CaZr2F10", "space_group": "C2/c", "property": "point defect", "of": {"defect": "F vacancy", "site_is_one_of": [["F", "4e", 0, 0.3245, 0.25], ["F", "4e", 0, 0.8101, 0.25], ["F", "8f", 0.1206, 0.2167, 0.0673], ["F", "8f", 0.1529, 0.3654, 0.5786], ["F", "8f", 0.1883, 0.0656, 0.0546], ["F", "8f", 0.2389, 0.4551, 0.2064]]}, "method": {"name": "DD-RSH-CAM supercell at one k-point, with the atoms held where r²SCAN left them after a search in PBEsol, and corrected for its size", "program": "VASP 6.6.1, with our DFT code for the band gap and the permittivities, and pydefect 0.10.1 for the correction", "known_error": "Seven anion vacancies' levels were 0.2 eV from measured ones on average."}, "notes": ["VASP then ran DD-RSH-CAM on three of the defect's structures and on the perfect cell, with the atoms held. Those are the states that were stable in r²SCAN or might become so, and the hybrid hasn't tested any other charge. The valence-band top is the perfect cell's highest level, moved by r²SCAN's step from its k-point to the true top, and the gap of 12.3 eV is DD-RSH-CAM's by our DFT code. DD-RSH-CAM's share of exact exchange falls from 100% at short range to 44% at long range, which is the inverse of the crystal's electronic permittivity, and is half way between at 0.3 Å. Where a band edge is made of d levels whose shell isn't full, DD-RSH-CAM's gap can be far too wide: by 1 to 3 eV in the monoxides from MnO to NiO (Liu et al., 2020, J. Phys.: Condens. Matter 32, 015502). In our tests it is 0.7 eV too wide in TiO₂, whose shell is empty, and in LiCoO₂, whose cobalt has no moment, it is 6.5 eV where HSE06 gives 4.2.", "The remaining notes are on the crystal's structure and ground state.", "The gap of a halide in r²SCAN is typically 25 to 35% too narrow, by our tests."], "caution": "Some of these results are doubtful; see the notes after them.", "structure": {"cell": {"a": 5.582, "b": 15.822, "c": 8.809, "beta": 106.37}, "sites": [["Ca", "4e", 0, 0.0709, 0.25], ["Zr", "8f", 0.1821, 0.3508, 0.0742], ["F", "4e", 0, 0.3245, 0.25], ["F", "4e", 0, 0.8101, 0.25], ["F", "8f", 0.1206, 0.2167, 0.0673], ["F", "8f", 0.1529, 0.3654, 0.5786], ["F", "8f", 0.1883, 0.0656, 0.0546], ["F", "8f", 0.2389, 0.4551, 0.2064]], "relaxed_in": "r²SCAN", "starting_structure": "a guess, made by putting other elements into another crystal's structure, and relaxing or resizing it with learned potentials"}, "values": {"host_band_gap_eV": 12.29, "stable_charges": [1, 0, -1], "transition_levels": [{"charges": "+1/0", "above_valence_band_eV": 9.78, "below_conduction_band_eV": 2.51}, {"charges": "0/-1", "above_valence_band_eV": 10.88, "below_conduction_band_eV": 1.41}]}, "ground_state": {"method": "r²SCAN", "program": "our DFT code", "energy_above_hull_meV_per_atom": 36, "magnetic_order": "none"}, "notes_on_the_results": {"notes": ["Charges from +1 to −1 were calculated, in a supercell of 78 atoms whose images lie 11.5 Å apart. There, at one mean-value k-point, away from Γ, VASP relaxed eight defect structures with PBEsol, and then, with r²SCAN, the best at each charge that the defect held. A relaxation stops, often at its first step in the second functional, once it is predicted to gain under 4 meV more in the first or 8 meV in the second, and that gain is counted. One that runs out of steps may have up to 50 meV left. The size correction (after Kumagai and Oba) uses a static permittivity taken as 7.8 to 9.6 by axis. In our DFT code's perturbation theory with r²SCAN a polar vibration is too near zero in frequency to fix the permittivity, and that vibration is taken as real and very soft. Of the six sites that F has, only three were calculated.", "As the Fermi level rises through the gap, the defect's charge goes from +1 to 0, then −1. (+1/0) lies 9.78 eV above the valence-band top and 2.51 eV below the conduction-band bottom. (0/−1) lies 10.88 eV above the valence-band top and 1.41 eV below the conduction-band bottom.", "Counting from the valence-band top, the study from r²SCAN's energies, in HSE06's gap of 8.2 eV, has (+1/0) at 6.75 eV; (0/−1) at 7.94 eV. That puts (+1/0) 1.44 eV and (0/−1) 0.25 eV below HSE06's conduction-band bottom.", "At a charge of +1, its 2 nearest Zr (at first 2.12 Å away) move about 0.2 Å outwards, and its 4 nearest F (at first 2.55 Å away) move about 0.15 Å inwards. At a charge of 0, with one unpaired electron and 86% of the atoms' spin on two Zr, its 2 nearest Zr (at first 2.12 Å away) move about 0.05 Å inwards, and its 4 nearest F (at first 2.55 Å away) move about 0.05 Å inwards. At a charge of −1, its 2 nearest Zr (at first 2.12 Å away) move about 0.25 Å inwards, and its 4 nearest F (at first 2.55 Å away) move by under 0.05 Å on average.", "It didn't settle on every site, so a lower one may have been missed."]}, "run_times": {"this_property": ["Our DFT code, r²SCAN DFPT permittivity and Born charges with their ground state (26 atoms, 24 k-points, further k-points of its own for the field's response): 19 s on 16 vCPUs (AMD EPYC).", "Our DFT code, RPA@r²SCAN dielectric matrix at one q-point with its ground state (26 atoms, 3 k-points, 1,557 empty bands, 150 eV screening cutoff): 59 s on 16 vCPUs (Intel Xeon).", "Our DFT code, DD-RSH-CAM single point (26 atoms, 20 k-points): 1.9 min on 16 vCPUs (Intel Xeon).", "Our DFT code, DD-RSH-CAM's screened stand-in single point with band energies (26 atoms, 20 k-points, bands at 1 k-point): 2.8 min on 16 vCPUs (Intel Xeon).", "Our DFT code, r²SCAN single point (26 atoms, 24 k-points): 12 s on 4 vCPUs (AMD EPYC).", "Our DFT code, HSE06 single point with band energies (26 atoms, 20 k-points, bands at 1 k-point): 99 s on 16 vCPUs (AMD EPYC).", "Our DFT code, r²SCAN single point with band energies (26 atoms, 60 k-points, bands at 4 k-points): 10 s on 16 vCPUs (AMD EPYC).", "Our DFT code, r²SCAN DFPT Γ-point phonons, permittivity and Born charges with their ground state (26 atoms, 24 k-points, further k-points of its own for the field's response): 54 s on 16 vCPUs (AMD EPYC).", "pydefect, finite-size charge corrections, 9 runs: 2 to 5 s each on 4 vCPUs, summing to 24 s.", "Its runs, timed or not, include those on the perfect crystal, and the semilocal search for the defect's structures."]}}